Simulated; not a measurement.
{"formula": "Li2PbTiCl8", "space_group": "P-1", "property": "band gap", "method": {"name": "HSE06, without phonons or spin–orbit coupling, but for the values that name the coupling", "program": "dft", "known_error": "We have no test on such crystals, and in our tests on other compounds of early transition metals HSE06 was usually wider than the measured gap, mostly an edge of absorption, by 0.4 to 1.0 eV."}, "notes": ["HSE06's band edges were sought on its k-mesh, at points where the ground state's bands lie at or near their edges, and where its own levels pointed to a narrower gap. So a place that symmetry doesn't fix is usually taken from those bands, and is only rough.", "The change that spin–orbit coupling makes to the gap is from HSE06 made self-consistent with it.", "In our tests on five halides of Tl or Pb, HSE06's gap with the coupling was 0.4 to 1.0 eV narrower than the measured one.", "Coordinates of k are in the reciprocal axes of the conventional cell."], "structure": {"cell": {"a": 6.181, "b": 6.345, "c": 8.06, "alpha": 69.11, "beta": 89.71, "gamma": 79.61}, "sites": [["Li", "2i", 0.4641, 0.33, 0.1893], ["Pb", "1a", 0, 0, 0], ["Ti", "1b", 0, 0, 0.5], ["Cl", "2i", 0.0834, 0.2666, 0.2186], ["Cl", "2i", 0.1343, 0.2136, 0.6456], ["Cl", "2i", 0.3457, 0.7746, 0.5274], ["Cl", "2i", 0.4286, 0.7286, 0.0715]], "relaxed_in": "r²SCAN+rVV10", "starting_structure": "a calculated one from the Alexandria database"}, "values": {"band_gap_eV": 2.51, "gap_type": "indirect, but nearly direct", "valence_top_at": "near k = (−0.04, 0.21, 0.48)", "conduction_bottom_at": "zone-boundary point k = (0, 0.5, 0.5)", "least_direct_gap_eV": 2.54, "least_direct_gap_at": "zone-boundary point k = (0, 0.5, 0.5)", "band_gap_with_spin_orbit_eV": 2.47, "least_direct_gap_with_spin_orbit_eV": 2.49}, "ground_state": {"method": "r²SCAN+rVV10", "program": "dft", "energy_above_hull_meV_per_atom": 56, "band_gap_eV": 1.71, "band_gap_with_spin_orbit_eV": 1.67, "magnetic_order": "none"}, "run_times": {"this_property": ["HSE06 single point with band energies, 2 runs (12 atoms): 6 s (18 k-points, bands at 2 k-points) and 11 s (45 k-points, bands at 9 k-points) on 16 vCPUs (AMD EPYC).", "HSE06+SOC single point with band energies (12 atoms, 18 k-points, bands at 2 k-points): 1.8 min on 16 vCPUs (Intel Xeon).", "Together these used 34 vCPU-minutes."]}}